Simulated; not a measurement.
{"formula": "La2ZrN2S2", "space_group": "I4/mmm", "property": "elastic stiffness", "method": {"name": "r²SCAN, from the stresses under strains of about 1% with the atoms relaxed, at 0 K", "program": "dft", "known_error": "In our tests of r²SCAN on semiconductors and insulators without moments, the bulk modulus was typically 6% from the measured one (167 crystals), and the shear modulus 4%, mostly too high (57)."}, "notes": ["The constants are the independent ones, in Voigt's notation, with x along a and y in the plane of a and b.", "The first three moduli are a polycrystal's, as Hill's means of Reuss's and Voigt's bounds, and they give the sound speeds and the Debye temperature. The hydrostatic bulk modulus is a single crystal's, in the limit of zero pressure. The minimum conductivity is Cahill's estimate of what vibrations alone would carry in the same solid fully disordered, at high temperature, and isn't the crystal's.", "An elastically stable crystal can still have unstable vibrations."], "values": {"bulk_modulus_GPa": 118, "shear_modulus_GPa": 68.3, "young_modulus_GPa": 172, "poisson_ratio": 0.26, "elastically_stable": true, "elastic_constants_GPa": {"C11": 257, "C12": 97.9, "C13": 48.6, "C33": 184, "C44": 46.5, "C66": 100}, "density_g_per_cm3": 5.69, "hydrostatic_bulk_modulus_GPa": 115, "bulk_modulus_bounds_GPa": [115, 121], "shear_modulus_bounds_GPa": [64.5, 72.2], "universal_anisotropy_index": 0.65, "bulk_over_shear_modulus": 1.72, "young_moduli_along_x_y_z_GPa": [215, 215, 170], "linear_compressibilities_along_x_y_z_per_TPa": [2.23, 2.23, 4.27], "longitudinal_sound_speed_km_per_s": 6.06, "transverse_sound_speed_km_per_s": 3.47, "mean_sound_speed_km_per_s": 3.85, "debye_temperature_K": 428, "minimum_lattice_thermal_conductivity_W_per_m_K": 1.0}, "structure": {"cell": {"a": 4.272, "c": 14.745}, "sites": [["La", "4e", 0, 0, 0.3808], ["Zr", "2a", 0, 0, 0], ["N", "4c", 0, 0.5, 0], ["S", "4e", 0, 0, 0.1778]], "relaxed_in": "r²SCAN", "starting_structure": "a calculated one from the Alexandria database"}, "ground_state": {"method": "r²SCAN", "program": "dft", "energy_above_hull_meV_per_atom": 29, "magnetic_order": "none"}, "notes_on_the_results": {"notes": ["The remaining notes are on the crystal's structure and ground state.", "At its size, the gap in r²SCAN is typically 20 to 40% too narrow, by our tests, and can be under half the real one."]}, "run_times": {"this_property": ["r²SCAN relaxation in a fixed cell for the elastic constants, 4 runs (7 atoms, 147 k-points): from 18 s (4 steps) to 22 s (5 steps) on 4 vCPUs (AMD EPYC), summing to 82 s."]}}